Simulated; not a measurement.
{"formula": "Cr5MnCo6", "space_group": "Cmmm", "property": "orbital make-up of the electronic states", "method": {"name": "r²SCAN, with Löwdin's projections of the states", "program": "our DFT code", "known_error": "In our tests on 61 crystals, our DFT code and VASP agreed within 0.05 eV on a centre and 1 point on a share nine times in ten, but another choice of orbitals often changes a share by 10 to 60% of itself, and typically moves a centre by 0.1 eV, or by 0.3 for an early metal's d and 0.7 for a metal's p."}, "notes": ["Our DFT code projects the states on free atoms' orbitals, made orthogonal by Löwdin's method, and our own script averages over energy, so counts and shares are approximate.", "A shell's centre is the mean energy of the middle 80% of its filled states, over all its element's atoms, and its marks are the means around their 10% and 90% points. Its count includes its share of the bonds, so a formally empty shell has one too.", "Energies are from the Fermi level, and states are counted down to −12 eV, or −17 for Cr 3d. A shell may have gaps between its marks, so its centre is a mean and needn't be a level. Weight in a distant band can pull a mark far out, and the centre too.", "Densities of states are of both spins, and are converged to about 5%, except beside narrow peaks and in dips. Those at the Fermi level are averaged over about 0.1 eV, so beside a steep edge they take in its tail.", "The rest of the states lies in shells that aren't named, such as most elements' outer s, or in no orbital, as between the atoms. Most metals' empty p shells aren't projected on, so their neighbours' counts and shares take in part of that weight.", "The remaining notes are on the crystal's structure and ground state.", "r²SCAN puts the magnetic metals Cr, Fe and Co too low in energy beside many of their compounds, so one that has been made can seem unstable, most of all where that element is among its competing phases.", "r²SCAN can give a metal moments that are too large, or that the real one lacks, and can choose the wrong order."], "caution": "The crystal's structure or ground state is in some doubt; see the notes after the results.", "structure": {"cell": {"a": 4.008, "b": 12.026, "c": 5.681}, "sites": [["Cr", "2a", 0, 0, 0], ["Cr", "4i", 0, 0.3327, 0], ["Cr", "4j", 0, 0.3317, 0.5], ["Mn", "2d", 0, 0, 0.5], ["Co", "4l", 0, 0.5, 0.248], ["Co", "8n", 0, 0.1666, 0.2476]], "relaxed_in": "r²SCAN", "starting_structure": "a calculated one from the Alexandria database"}, "values": {"filled_shells": {"Cr 3d": {"electrons_per_atom": 5.2, "centre_eV": -2.06, "lower_mark_eV": -4.3, "upper_mark_eV": -0.5}, "Mn 3d": {"electrons_per_atom": 5.7, "centre_eV": -2.43, "lower_mark_eV": -4.5, "upper_mark_eV": -0.9}, "Co 3d": {"electrons_per_atom": 7.8, "centre_eV": -2.31, "lower_mark_eV": -4.2, "upper_mark_eV": -1.0}}, "states_at_the_fermi_level_per_eV_per_atom": 0.59, "mean_states_per_eV_per_atom_in_ranges_from_the_fermi_level": {"−1.5 to 0 eV": 1.57, "−0.3 to 0 eV": 0.69, "0 to 0.3 eV": 0.57, "0 to 1.5 eV": 0.75}, "shares_at_the_fermi_level_percent": {"Cr 3d": 61, "Co 3d": 21, "Mn 3d": 5, "the rest": 13}, "states_at_the_fermi_level_per_eV_per_atom_of_its_element": {"Cr 3d": 0.87, "Mn 3d": 0.36, "Co 3d": 0.25}}, "ground_state": {"method": "r²SCAN", "program": "our DFT code", "energy_above_hull_meV_per_atom": 168, "magnetic_order": "ferromagnetic"}, "notes_on_the_results": {"notes": ["Within 1.5 eV of the Fermi level the density of states, per eV and atom and averaged over about 0.1 eV, is highest (2.77) at −1.35 eV. It stays above half of that from −1.88 to −0.73 eV, which reaches beyond those 1.5 eV. Within 1.5 eV of the Fermi level it is lowest (0.52) at +1.05 eV.", "The remaining notes are on the crystal's structure and ground state.", "The crystal's relaxation moved far from the starting structure.", "The crystal's relaxation began in space group P2/m with 12 atoms in the primitive cell, and ended within 0.03 Å of the higher symmetry of space group Cmmm."]}, "run_times": {"this_property": ["Our DFT code, r²SCAN single point with density of states (12 atoms, 486 k-points, 3,468-point k-mesh for the density of states, spin-polarised): 1.8 min on 16 vCPUs (AMD EPYC)."]}}